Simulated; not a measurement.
{"material": "amorphous SiO₂/largely crystalline HfO₂ with an oxide layer of Sr, at 3.6×10¹⁴ cations/cm²", "family": "thinner and thicker dipole layers between amorphous silica and largely crystalline hafnia", "design": {"dopant": "Sr", "codopant": null, "share": 50, "cations": 4}, "added_cations_1e14_per_cm2": {"Sr": 3.63}, "method": "Learned potentials made this structure. NEP89 quenched the two films, and PET-MAD relaxed them, and then, with every mass set to 25 u, melted the middle of the stack at 5000 K, held it at 3200 K for 4.5 ps, cooled it to 1400 K in 9 ps and then to 100 K, and relaxed it. r²SCAN at 500 eV (PAW, Γ point, dipole correction) then relaxed it for up to 12 steps, towards 0.12 eV/Å. Atoms tagged 0 stayed where the potentials put them, and those tagged 2 moved as one body. The undoped stacks' and crystalline oxides' values were calculated beforehand in the DFT code, with the same PAW files. A threshold shift is the vacuum step of a blank, which is the same stack with a layer of HfO₂, less this stack's. The blank's layer has as many cations as this one. What HSE06 adds to the blank is taken from a blank with eight. No cell was tested for whether bonds still join the silica to the hafnia.", "check_against_measurements": "At this dose the method failed its check. With La, Al and Y, mean shifts from the blank were 0.165 V off, where predicting no shift gives 0.166, though the three came out in the measured order. From the stack with no layer, which wasn't the check's zero, they were 0.05 V off. The measured values were interpolated or scaled from other doses, and the other elements and quantities are unchecked at this one. Measured with Sr alone, in other stacks: the most negative of five caps of unknown dose (Kirsch et al., Applied Physics Letters, 2008), whose shifts were 0.25 to 0.6 V in size (Sivasubramani et al., VLSI Symposium 2007).", "limits": "There is no silicon channel, gate metal or fixed charge, and the layer was put at the interface by hand. The potentials have no explicit long-range electrostatics. PET-MAD's energies favour large dipoles more than r²SCAN's do, so it probably exaggerates differences between layers. The slab's free faces can set its gap. The melt's height is fixed by an assumed volume for each oxide, which the added thickness mostly repeats.", "note": "This is one small glass. Its step scatters from glass to glass by 0.6 to 1.2 V, depending on the layer, so only the mean of many is a prediction. A state's shares are as the DFT code divides it among the atoms, and another division would give other shares.", "zero_of_the_shifts": "The blank only adds HfO₂ to HfO₂, which should shift nothing, yet its vacuum step lies 0.21 ± 0.05 V from that of the stack with no layer, for an unknown cause. So the zero of these shifts is unsure by about that much, and those from the blank were mostly more negative than the measured ones.", "threshold_shift_of_all_cells_V": {"mean": -0.639, "standard_error": 0.076, "cells": 128, "mean_from_the_stack_with_no_layer": -0.425}, "r2SCAN": {"vacuum_step_hafnia_less_silica_eV": -1.67, "slab_gap_eV": 3.192, "highest_filled_state_shares": {"O": 0.95, "Si": 0.03, "Hf": 0.0, "Sr": 0.02}, "lowest_empty_state_shares": {"O": 0.42, "Si": 0.0, "Hf": 0.58, "Sr": 0.0}, "threshold_shift_V": 0.032, "largest_force_left_eV_per_angstrom": 0.097, "dopants": {"Sr": {"effective_coordination_number": 4.71, "oxygen_bond_angstrom": 2.543, "share_of_its_oxygens_on_Si": 0.61, "share_of_its_oxygens_on_Hf": 0.56}}, "Si_O_Si_bridges": 42, "oxygens_on_one_Si": 12, "O_O_bonds": 0}, "HSE06_on_that_structure": {"vacuum_step_hafnia_less_silica_eV": -1.839, "slab_gap_eV": 4.213}, "structure_from_the_learned_potentials": {"cell_angstrom": [10.5, 10.5, 28.0], "elements": "O O Si O Si O Si O O O O Si O Si O O Si O O O O O O Si O O O O Si O O O Si Si Si O O Si O O Si O Si O O Si Si O O Si O Si Si O Si Si O O O O O O O O O O O Si O O Si Si O O Hf Hf O O O Hf Hf O O O O Hf Hf O Hf O Hf Hf O O O O O O O Hf Hf O O O O O O O O O Hf Hf O O O Hf Hf O O Hf O Hf O O O O Hf O Hf Hf O Hf Hf O O O O O Hf O Hf O O O O O O Sr O Sr Sr Sr", "tags": "00001100111011010101000000110000100001011011001110101111010001100100101011122122111212212221211121221111211112211212122221222111222112221212122111111111", "positions_angstrom": [[2.664, 7.051, 7.534], [5.564, 3.476, 8.005], [6.219, 0.589, 7.035], [2.446, 10.055, 8.945], [5.997, 5.603, 13.222], [8.903, 1.261, 10.215], [6.163, 3.412, 6.504], [1.375, 8.033, 5.501], [6.629, 10.008, 12.749], [6.77, 6.648, 10.063], [8.076, 9.372, 10.638], [8.824, 4.387, 7.322], [7.184, 4.963, 12.306], [5.004, 1.138, 15.821], [7.292, 1.156, 8.147], [0.94, 5.435, 10.808], [5.41, 6.345, 6.011], [4.071, 6.92, 9.975], [6.736, 7.254, 5.702], [9.462, 0.051, 12.532], [0.376, 8.959, 7.752], [8.032, 5.595, 8.002], [9.531, 3.603, 8.563], [0.558, 3.048, 8.585], [3.46, 4.846, 8.583], [6.916, 9.828, 6.3], [4.778, 4.607, 13.492], [6.288, 0.867, 10.542], [0.179, 8.973, 6.154], [4.008, 6.889, 5.317], [3.392, 2.081, 8.605], [5.607, 4.732, 5.687], [0.595, 3.944, 11.422], [7.649, 8.38, 6.492], [3.836, 6.4, 8.46], [9.908, 4.815, 6.182], [5.872, 1.86, 6.038], [9.348, 10.375, 10.93], [5.21, 6.528, 7.61], [1.367, 7.745, 9.883], [7.916, 3.65, 11.728], [7.77, 8.082, 8.103], [5.47, 7.292, 10.723], [9.4, 6.821, 9.819], [9.162, 8.438, 5.855], [3.307, 0.58, 7.983], [8.009, 6.809, 9.045], [7.555, 2.461, 12.784], [9.503, 3.883, 11.734], [0.934, 4.253, 6.076], [1.42, 3.796, 12.787], [4.21, 3.451, 8.869], [7.434, 1.698, 9.684], [4.437, 10.218, 16.272], [1.12, 9.171, 9.164], [6.616, 9.882, 11.153], [0.987, 2.714, 5.455], [4.457, 3.462, 10.459], [1.383, 4.032, 7.606], [1.86, 5.415, 5.443], [4.829, 0.07, 7.731], [0.988, 2.97, 10.148], [7.343, 3.229, 10.247], [2.594, 0.757, 6.528], [7.766, 3.491, 6.523], [3.918, 2.178, 15.185], [0.278, 0.039, 5.647], [2.464, 6.873, 5.914], [5.465, 8.896, 10.657], [0.528, 1.597, 7.836], [0.224, 6.915, 10.736], [1.073, 1.298, 6.306], [6.586, 6.275, 14.567], [10.353, 3.331, 19.079], [6.1, 6.655, 16.451], [2.406, 8.663, 22.262], [0.936, 8.666, 20.869], [8.327, 2.174, 17.622], [8.906, 8.674, 20.662], [2.408, 1.661, 22.262], [4.114, 9.179, 17.884], [7.764, 7.917, 16.794], [9.139, 4.896, 16.859], [1.26, 10.414, 22.683], [2.469, 7.913, 17.679], [2.407, 5.159, 22.26], [10.324, 3.412, 21.147], [7.938, 6.348, 18.66], [7.661, 5.165, 22.246], [3.705, 6.912, 22.632], [5.07, 6.914, 21.157], [6.695, 1.502, 18.652], [3.704, 10.412, 22.637], [6.742, 3.412, 19.215], [10.467, 7.132, 18.949], [6.275, 1.068, 14.877], [8.907, 1.664, 20.664], [10.474, 0.127, 19.059], [0.939, 5.162, 20.864], [5.068, 10.413, 21.159], [9.407, 0.488, 17.134], [2.83, 3.079, 18.075], [5.301, 10.416, 19.067], [0.438, 6.611, 15.793], [3.653, 8.667, 20.676], [2.358, 7.629, 14.111], [5.527, 7.708, 18.518], [2.686, 4.897, 15.746], [4.438, 7.595, 16.175], [6.182, 8.665, 20.863], [5.071, 3.413, 21.156], [7.851, 0.734, 13.714], [7.825, 10.21, 18.303], [6.184, 1.662, 20.87], [5.405, 1.997, 17.182], [10.326, 6.914, 21.145], [7.371, 8.304, 18.877], [8.957, 6.917, 22.615], [6.514, 10.412, 22.681], [7.659, 8.665, 22.248], [8.91, 5.166, 20.662], [2.506, 6.884, 15.835], [1.26, 3.414, 22.683], [8.956, 10.416, 22.625], [3.656, 1.66, 20.676], [9.064, 0.242, 15.21], [9.508, 6.865, 17.163], [0.002, 7.471, 12.184], [7.662, 1.662, 22.252], [10.322, 10.416, 21.149], [3.704, 3.409, 22.632], [1.006, 8.891, 18.594], [1.46, 1.804, 18.629], [6.184, 5.165, 20.862], [6.515, 3.417, 22.678], [1.263, 6.911, 22.678], [5.45, 4.906, 17.005], [8.955, 3.415, 22.618], [8.509, 4.182, 18.624], [3.656, 5.16, 20.676], [3.997, 3.656, 16.619], [0.938, 1.665, 20.867], [6.516, 6.916, 22.676], [0.545, 1.687, 16.893], [0.206, 9.946, 10.236], [2.478, 10.407, 18.481], [5.322, 6.793, 12.253], [0.121, 8.726, 14.07], [10.308, 8.997, 17.013], [4.695, 2.451, 12.485], [0.464, 3.926, 15.329], [2.877, 5.914, 12.408]]}, "structure_after_r2SCAN": {"cell_angstrom": [10.5, 10.5, 28.0], "elements": "O O Si O Si O Si O O O O Si O Si O O Si O O O O O O Si O O O O Si O O O Si Si Si O O Si O O Si O Si O O Si Si O O Si O Si Si O Si Si O O O O O O O O O O O Si O O Si Si O O Hf Hf O O O Hf Hf O O O O Hf Hf O Hf O Hf Hf O O O O O O O Hf Hf O O O O O O O O O Hf Hf O O O Hf Hf O O Hf O Hf O O O O Hf O Hf Hf O Hf Hf O O O O O Hf O Hf O O O O O O Sr O Sr Sr Sr", "tags": "00001100111011010101000000110000100001011011001110101111010001100100101011122122111212212221211121221111211112211212122221222111222112221212122111111111", "positions_angstrom": [[2.664, 7.051, 7.534], [5.564, 3.476, 8.005], [6.219, 0.589, 7.035], [2.446, 10.055, 8.945], [6.091, 5.615, 13.208], [8.948, 1.286, 10.158], [6.163, 3.412, 6.504], [1.375, 8.033, 5.501], [6.738, 9.9, 12.722], [6.812, 6.636, 10.063], [8.134, 9.389, 10.567], [8.824, 4.387, 7.322], [7.255, 4.96, 12.279], [5.021, 1.176, 15.679], [7.292, 1.156, 8.147], [0.979, 5.428, 10.762], [5.41, 6.345, 6.011], [4.105, 6.906, 9.978], [6.736, 7.254, 5.702], [9.522, 0.09, 12.466], [0.376, 8.959, 7.752], [8.032, 5.595, 8.002], [9.531, 3.603, 8.563], [0.558, 3.048, 8.585], [3.46, 4.846, 8.583], [6.916, 9.828, 6.3], [4.889, 4.606, 13.512], [6.346, 0.86, 10.57], [0.179, 8.973, 6.154], [4.008, 6.889, 5.317], [3.392, 2.081, 8.605], [5.607, 4.732, 5.687], [0.628, 3.946, 11.38], [7.649, 8.38, 6.492], [3.836, 6.4, 8.46], [9.908, 4.815, 6.182], [5.872, 1.86, 6.038], [9.39, 10.403, 10.873], [5.21, 6.528, 7.61], [1.393, 7.749, 9.897], [7.964, 3.646, 11.688], [7.77, 8.082, 8.103], [5.512, 7.287, 10.708], [9.442, 6.818, 9.776], [9.162, 8.438, 5.855], [3.307, 0.58, 7.983], [8.037, 6.81, 9.035], [7.626, 2.443, 12.73], [9.542, 3.898, 11.683], [0.934, 4.253, 6.076], [1.449, 3.797, 12.743], [4.21, 3.451, 8.869], [7.459, 1.698, 9.672], [4.435, 10.26, 16.11], [1.136, 9.158, 9.153], [6.679, 9.853, 11.127], [0.987, 2.714, 5.455], [4.448, 3.482, 10.462], [1.383, 4.032, 7.606], [1.86, 5.415, 5.443], [4.829, 0.07, 7.731], [1.012, 2.951, 10.134], [7.349, 3.23, 10.225], [2.594, 0.757, 6.528], [7.766, 3.491, 6.523], [3.941, 2.209, 15.033], [0.278, 0.039, 5.647], [2.464, 6.873, 5.914], [5.517, 8.888, 10.61], [0.528, 1.597, 7.836], [0.246, 6.899, 10.725], [1.073, 1.298, 6.306], [6.722, 6.29, 14.524], [10.414, 3.377, 18.92], [6.186, 6.687, 16.393], [2.448, 8.703, 22.1], [0.978, 8.706, 20.706], [8.38, 2.234, 17.452], [8.948, 8.714, 20.499], [2.45, 1.701, 22.099], [4.175, 9.212, 17.723], [7.831, 8.016, 16.666], [9.208, 4.963, 16.691], [1.302, 10.454, 22.52], [2.534, 7.956, 17.514], [2.449, 5.199, 22.097], [10.366, 3.452, 20.984], [7.971, 6.405, 18.477], [7.702, 5.204, 22.084], [3.747, 6.952, 22.47], [5.112, 6.953, 20.994], [6.753, 1.555, 18.494], [3.746, 10.452, 22.475], [6.815, 3.452, 19.073], [10.518, 7.177, 18.79], [6.284, 1.099, 14.727], [8.949, 1.703, 20.502], [10.543, 0.162, 18.911], [0.981, 5.202, 20.701], [5.11, 10.453, 20.996], [9.486, 0.544, 17.023], [2.912, 3.113, 17.906], [5.373, 10.446, 18.902], [0.536, 6.684, 15.665], [3.694, 8.707, 20.514], [2.479, 7.598, 13.942], [5.591, 7.753, 18.384], [2.734, 4.922, 15.588], [4.536, 7.632, 16.047], [6.224, 8.704, 20.7], [5.113, 3.452, 20.993], [7.905, 0.704, 13.651], [7.902, 10.277, 18.194], [6.226, 1.701, 20.707], [5.457, 2.029, 17.028], [10.367, 6.953, 20.982], [7.435, 8.378, 18.741], [8.999, 6.956, 22.452], [6.556, 10.451, 22.518], [7.701, 8.704, 22.085], [8.952, 5.205, 20.499], [2.61, 6.902, 15.681], [1.302, 3.453, 22.52], [8.997, 10.456, 22.462], [3.698, 1.7, 20.513], [9.126, 0.256, 15.121], [9.572, 6.937, 17.0], [-0.036, 7.419, 12.175], [7.704, 1.702, 22.09], [10.364, 10.456, 20.987], [3.746, 3.449, 22.469], [1.081, 8.927, 18.442], [1.553, 1.842, 18.485], [6.226, 5.204, 20.699], [6.557, 3.457, 22.515], [1.304, 6.95, 22.515], [5.507, 4.938, 16.906], [8.997, 3.455, 22.455], [8.578, 4.216, 18.439], [3.698, 5.199, 20.513], [4.065, 3.707, 16.442], [0.98, 1.704, 20.705], [6.558, 6.955, 22.513], [0.625, 1.721, 16.762], [0.257, 9.964, 10.226], [2.546, 10.445, 18.335], [5.391, 6.787, 12.239], [0.29, 8.799, 13.94], [10.394, 9.047, 16.865], [4.847, 2.437, 12.464], [0.499, 4.001, 15.154], [2.997, 5.808, 12.296]]}, "run_times": ["melt and quench of 2 cells with the learned potential PET-MAD, 64 runs (152 atoms): 2,214 to 6,472 s each on 4 vCPUs (AMD EPYC, Intel Xeon).", "r²SCAN relaxation, 128 runs (152 atoms): 79 to 532 s each on 16 vCPUs (AMD EPYC, Intel Xeon).", "HSE06 single point, 4 runs (152 atoms): 392 to 471 s each on 16 vCPUs (AMD EPYC)."]}